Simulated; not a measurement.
{"subject": "A step of wet etching: the Si–Si bond of SiH₃–SiH₃, attacked in water by HF with HCl, with 3 further water molecules", "context": "The cluster is a free molecule that stands for one site of silicon, with no lattice to hold it. The etchant is met in HF–HCl cleans. Clusters and etchants are crossed systematically, so this needn't be a workable etch, and one step's rate isn't a film's etch rate.", "cluster_smiles": "[SiH3:1][SiH3:2]", "etchant_smiles": "[FH:3].Cl", "numbered_atoms": "1 is the centre, 2 leaves it, and 3 or an atom like it attacks. Protons on N, O, S and halogens are free to move, so the names are of the starting forms.", "total_charge": 0, "method": {"search": "A learned potential (OrbMol-v2), with a correction for the solvent that we fitted to DFT, searched at random for the complexes, intermediates and saddles, with protons passing directly or by way of the other molecules. It kept only paths on which the named etchant breaks the named bond, though a water may bind the centre too, and which leave the cluster's other bonds whole. So an attack by another of the molecules, on another bond or on a capping group may be faster. Most of that search ran on a quicker network that we taught to copy the potential, which then refined the lowest. All structures are closed shells, so no path by way of radicals, or of the solid's own electrons and holes, was searched.", "structures_and_vibrations": "B3LYP-D4 in PySCF, in a C-PCM continuum of water with SMD's radii (but at least 2 Å for metals), then converged the lowest candidates, followed each saddle downhill to both its ends by relaxations in short steps, and gave the vibrations, by differences of its forces. Its basis is def2-SVP on H to F, and def2-TZVP on heavier atoms without the main groups' f functions, with diffuse functions on N, chalcogens and halogens. Every structure, vibration and energy here is from DFT or beyond. ", "energies": "Final energies are single points by PySCF, in the def2-TZVPD basis with density fitting, in SMD's continuum of water at 25 °C, with SMD18's radii for Br and I and at least 2 Å for each metal. Elements past Kr have def2's scalar-relativistic core potentials, and there is no other relativity, no spin–orbit coupling and no counterpoise correction. The second continuum is C-PCM, with 1.2 times the van der Waals radii (1.32 Å for H, and at least 2.4 Å for metals) and no surface tensions. The values in a vacuum are on the same structures. There most ions with two or more negative charges don't bind their last electrons, which only the basis holds in. CCSD(T) is a composite estimate of its basis limit in a vacuum, with ωB97M-V's solvation energy added: Hartree–Fock in quadruple zeta, MP2's correlation extrapolated from triple and quadruple zeta (both by PySCF), and Psi4's DLPNO-CCSD(T) less its local MP2 in triple zeta, with its normal cut-offs, but for a tight one on pairs and looser ones on triples. The bases are jun-cc-pV(n+d)Z for H, B to F and Al to Cl, cc-pwCVnZ for the d block, and aug-cc-pwCVnZ less its highest diffuse shell for the heavier p block, with core potentials from Cu on. The d block's outer cores and the heavier p block's d shells are correlated, and other cores are frozen. On 14 small reactions of ours, the local approximation was 0.014 eV (0.6% of their mean size) from canonical CCSD(T) on average, and at most 0.04 eV (3%), and bound every complex a little too weakly.", "charges_and_bond_orders": "Charges, Wiberg's bond orders (both in intrinsic atomic orbitals) and frontier levels are ωB97M-V's in SMD. Atoms are numbered by their lines in that point's own structure, and angles are in degrees.", "free_energies": "A free energy adds to each method's energy the zero-point and thermal terms of a rigid rotor and harmonic oscillator, with Grimme's free-rotor entropy for soft modes, at 1 mol/L. Each state is the lowest arrangement that was found for it, with no symmetry number or entropy of conformers, so values are for one bond. Changes of conformer and of hydrogen bonds, the moves of protons away from an intermediate's centre or within the reactants' and products' complexes, and a metal's uptake of water are all taken to be fast.", "barriers_and_rates": "The barrier is the largest rise in free energy along the path, from the separate reactants, their complex, or any intermediate that is reached before that rise's top. B3LYP-D4, with estimated thermal terms, judges which minima off the path are so reached. But where such a minimum seemed deep enough to raise the barrier, and its way in lay within about 30 kJ/mol of that top, ωB97M-V at 25 °C settles it for all methods. Every method's barrier is along the path that is lowest by ωB97M-V, which needn't be its own lowest. Rates are Eyring's, with no tunnelling or recrossing. The continuum is that of pure water at 25 °C at every temperature, which is a rough stand-in for a hot or concentrated bath, and its own entropy is counted in the energy. Bringing molecules together costs a gas's entropy here, so a barrier from the separate reactants probably grows too fast with temperature, by roughly 15 kJ/mol in 100 K, and these rates give no reliable activation energy."}, "known_errors": "These calculations missed their check against measurements, in every method. On 31 measured rates of molecules in water, ωB97M-V's barriers are 13 kJ/mol (17%) off on average, which is over a hundredfold in rate. It orders 49 of 53 clearly different pairs of molecules' rates rightly, but its differences are about as far off as the measured ones are large. Against 19 etch rates of Si, Ge and their compounds, each taken as one site's barrier, it's 27 kJ/mol (30%) off, and orders only 16 of 21 clear pairs rightly, so it doesn't predict selectivities. Its 22 activation energies are 30 kJ/mol (51%) too low on average. No molecule tested an oxidation, fluoride's attack on Si, or any bond of Si or Ge but Si–O, and nothing tested HfO₂, ZrO₂, a low-k film or any III–V compound but AlN. For Si–Si and Si–H bonds, ωB97M-V's barriers are 4 kJ/mol (5%) off on average against five etch rates of silicon, in baths with no oxidant. In our own tests, three new searches in place of the one, with an earlier and less thorough way of following them up, moved 102 barriers by 4 kJ/mol (6%) on average, 13 of them by over 10, and by at most 26. Converging and vibrating the structures again in a triple-zeta basis on every atom moved 21 smaller cases' barriers by 1.2 kJ/mol (1.4%) on average, and by at most 4. The forces leave out the grid's response. Adding it, on a finer grid, moved 34 structures' free energies by 0.3 kJ/mol on average (0.4% of a typical barrier), and by at most 3.", "separate_reactants": {"about": "The zero of every level is the cluster alone at 1 mol/L, and the etchant together with its waters at 1 mol/L, each in the continuum. That leaves out the coming together of Cl⁻, H₃O⁺ and HF from a dilute bath, whose free energy is +45 kJ/mol by ωB97M-V at 1 mol/L, from three waters round each.", "cluster": {"centre": "Si1", "centre's_charge": 0.39, "centre's_neighbours": [{"atoms": "Si1–Si2", "group": "SiH₃, which leaves", "length_ang": 2.348, "bond_order": 1.01, "charge": 0.39}, {"atoms": "Si1–H3", "group": "H", "length_ang": 1.487, "bond_order": 0.96, "charge": -0.13, "angle_from_the_leaving_atom": 110}, {"atoms": "Si1–H4", "group": "H", "length_ang": 1.487, "bond_order": 0.96, "charge": -0.13, "angle_from_the_leaving_atom": 110}, {"atoms": "Si1–H5", "group": "H", "length_ang": 1.487, "bond_order": 0.96, "charge": -0.13, "angle_from_the_leaving_atom": 110}], "highest_filled_eV": -10.248, "lowest_empty_eV": 1.155}, "etchant_with_its_waters": {"molecules": "Cl⁻ + HF + H₃O⁺ + 2 H₂O", "highest_filled_eV": -9.801, "imaginary_modes_counted_as_real_per_cm": ["38i"]}}, "mechanism": "direct: no adduct of the new group was found to lie on the path", "lowest_path_found": [{"point": "the reactants' complex", "molecules": "Si₂H₆ + HF + Cl⁻ + H₃O⁺ + 2 H₂O", "free_energy_at_25_C_kJ_per_mol": {"ωB97M-V": 30.6, "PBE0-D3(BJ)": 30.9, "r²SCAN-D4": 32.0, "LC-ωPBE-D3(BJ)": 30.1, "CCSD(T)": 33.5, "ωB97M-V in C-PCM": 37.8}, "energy_without_thermal_terms_by_ωB97M-V_kJ_per_mol": -19.7, "centre": "Si1", "centre's_charge": 0.38, "centre's_neighbours": [{"atoms": "Si1–Si2", "group": "SiH₃, which leaves", "length_ang": 2.353, "bond_order": 1.01, "charge": 0.39}, {"atoms": "Si1–H8", "group": "H", "length_ang": 1.484, "bond_order": 0.97, "charge": -0.13, "angle_from_the_leaving_atom": 112}, {"atoms": "Si1–H9", "group": "H", "length_ang": 1.491, "bond_order": 0.95, "charge": -0.14, "angle_from_the_leaving_atom": 109}, {"atoms": "Si1–H10", "group": "H", "length_ang": 1.483, "bond_order": 0.96, "charge": -0.14, "angle_from_the_leaving_atom": 112}]}, {"point": "saddle 1", "what": "Between the two ends of its descents, Si1–F3 forms, Si1–Si2 breaks, H15 moves from Cl4 to Si2 and H17 moves from F3 to O6.", "unstable_mode_per_cm": "150i", "that_mode_mostly_changes": ["Si2–H15", "Si1–Si2"], "free_energy_at_25_C_kJ_per_mol": {"ωB97M-V": 114.4, "PBE0-D3(BJ)": 116.9, "r²SCAN-D4": 114.3, "LC-ωPBE-D3(BJ)": 123.8, "CCSD(T)": 118.5, "ωB97M-V in C-PCM": 121.9}, "energy_without_thermal_terms_by_ωB97M-V_kJ_per_mol": 73.7, "centre": "Si1", "centre's_charge": 0.77, "centre's_neighbours": [{"atoms": "Si1–Si2", "group": "SiH₃, which leaves", "length_ang": 2.656, "bond_order": 0.61, "charge": 0.1}, {"atoms": "Si1–F3", "group": "F", "length_ang": 1.785, "bond_order": 0.37, "charge": -0.63, "hydrogen_bonds_accepted": 1, "angle_from_the_leaving_atom": 169}, {"atoms": "Si1–H8", "group": "H", "length_ang": 1.479, "bond_order": 0.91, "charge": -0.18, "angle_from_the_leaving_atom": 93}, {"atoms": "Si1–H9", "group": "H", "length_ang": 1.479, "bond_order": 0.91, "charge": -0.18, "angle_from_the_leaving_atom": 93}, {"atoms": "Si1–H10", "group": "H", "length_ang": 1.485, "bond_order": 0.88, "charge": -0.17, "angle_from_the_leaving_atom": 77}], "other_changing_bonds": [{"atoms": "Si2–H15", "length_ang": 2.179, "bond_order": 0.15}, {"atoms": "Cl4–H15", "length_ang": 1.38, "bond_order": 0.75}], "other_imaginary_modes_counted_as_real_per_cm": ["50i"]}, {"point": "the products' complex", "molecules": "SiH₃F + SiH₄ + Cl⁻ + H₃O⁺ + 2 H₂O", "free_energy_at_25_C_kJ_per_mol": {"ωB97M-V": -71.8, "PBE0-D3(BJ)": -43.9, "r²SCAN-D4": -53.4, "LC-ωPBE-D3(BJ)": -55.0, "CCSD(T)": -66.9, "ωB97M-V in C-PCM": -65.0}, "energy_without_thermal_terms_by_ωB97M-V_kJ_per_mol": -117.6, "centre": "Si1", "centre's_charge": 1.04, "centre's_neighbours": [{"atoms": "Si1–Si2", "group": "SiH₄, which leaves", "length_ang": 4.142, "bond_order": 0, "charge": 0.57}, {"atoms": "Si1–F3", "group": "F", "length_ang": 1.655, "bond_order": 0.56, "charge": -0.62, "hydrogen_bonds_accepted": 0}, {"atoms": "Si1–H8", "group": "H", "length_ang": 1.472, "bond_order": 0.92, "charge": -0.18}, {"atoms": "Si1–H9", "group": "H", "length_ang": 1.472, "bond_order": 0.92, "charge": -0.18}, {"atoms": "Si1–H10", "group": "H", "length_ang": 1.474, "bond_order": 0.92, "charge": -0.16}]}], "barrier": {"at_25_C_kJ_per_mol": {"ωB97M-V": 114.4, "PBE0-D3(BJ)": 116.9, "r²SCAN-D4": 114.3, "LC-ωPBE-D3(BJ)": 123.8, "CCSD(T)": 118.5, "ωB97M-V in C-PCM": 121.9}, "range_over_the_methods_kJ_per_mol": 9.5, "that_range_as_percent_of_ωB97M-V's_barrier": 8, "by_ωB97M-V_it_runs": "from the separate reactants to saddle 1", "its_parts_by_ωB97M-V_kJ_per_mol": {"energy_in_a_vacuum": 71.9, "the_continuum": 1.8, "zero_point_energy": 0.7, "thermal_enthalpy": 5.3, "minus_T_times_entropy": 34.8}, "the_same_rise_by_the_structures'_B3LYP-D4_kJ_per_mol": 132.9}, "rates": [{"celsius": 25, "barrier_by_ωB97M-V_kJ_per_mol": 114.4, "log10_of_the_rate_per_second_with_1_mol_per_L_of_etchant_with_its_parts_together": {"ωB97M-V": -7.3, "PBE0-D3(BJ)": -7.7, "r²SCAN-D4": -7.2, "LC-ωPBE-D3(BJ)": -8.9, "CCSD(T)": -8.0, "ωB97M-V in C-PCM": -8.6}}, {"celsius": 80, "barrier_by_ωB97M-V_kJ_per_mol": 121.6, "log10_of_the_rate_per_second_with_1_mol_per_L_of_etchant_with_its_parts_together": {"ωB97M-V": -5.1, "PBE0-D3(BJ)": -5.5, "r²SCAN-D4": -5.1, "LC-ωPBE-D3(BJ)": -6.5, "CCSD(T)": -5.7, "ωB97M-V in C-PCM": -6.2}}], "net_reaction": {"about": "That bond's reaction with the neutral reagent, between separate molecules in the continuum with no explicit water, each at 1 mol/L but for water, which is pure. Against eight measured equilibria, ωB97M-V's net reactions are 28 kJ/mol (109%) too favourable for the four in which HF replaces a borate's OH, and 6 (47%) off on average for the rest. Against the NBS tables (Wagman et al., J. Phys. Chem. Ref. Data 11, Suppl. 2, 1982), ωB97M-V in SMD hydrates a lone HF 14 kJ/mol (43%) too weakly, and a water 4 kJ/mol (16%) too strongly, which by itself makes the side with HF too high.", "smiles": "F + [SiH3][SiH3] >> F[SiH3] + [SiH4]", "free_energy_at_25_C_kJ_per_mol": {"ωB97M-V": -116.2, "PBE0-D3(BJ)": -93.1, "r²SCAN-D4": -108.8, "LC-ωPBE-D3(BJ)": -101.3, "CCSD(T)": -111.1, "ωB97M-V in C-PCM": -117.5}, "energy_without_thermal_terms_by_ωB97M-V_kJ_per_mol": -111.5}, "starts_in_the_search": 8707, "series": ["Si–SiH₃, with H or SiH₃ on the centre, in which what changes is the number of SiH₃ groups on the centre", "Si–SiH₃, with H or OH on the centre, in which what changes is the number of OH groups on the centre", "Si–SiH₃, with H or F on the centre, in which what changes is the number of F groups on the centre", "MH₃–M′H₃, in which what changes is the elements M and M′", "Si–SiH₃, with H or NH₂ on the centre, in which what changes is the number of NH₂ groups on the centre", "SiH₃–SiH₃ with each etchant"], "structures_ang": {"the separate cluster": ["Si 0.959 0.636 -0.232", "Si -0.959 -0.636 0.233", "H 0.786 1.385 -1.506", "H 1.211 1.614 0.860", "H 2.148 -0.247 -0.360", "H -1.225 -1.594 -0.873", "H -0.777 -1.407 1.492", "H -2.143 0.249 0.387"], "the reactants' complex": ["Si -0.636 1.537 -1.293", "Si -2.469 0.117 -1.693", "F 2.718 0.243 1.853", "Cl 0.531 -1.896 -1.312", "O 2.890 -0.213 -0.458", "O 0.309 0.115 2.641", "O -0.691 -1.791 1.470", "H 0.415 1.388 -2.331", "H -1.095 2.956 -1.323", "H -0.039 1.293 0.043", "H -2.295 -0.667 -2.942", "H -2.696 -0.815 -0.559", "H -3.706 0.935 -1.848", "H 1.272 0.188 2.337", "H 2.101 -0.755 -0.763", "H 2.791 0.045 0.787", "H 2.858 0.615 -0.967", "H -0.138 0.934 2.361", "H -0.160 -0.729 2.102", "H -0.311 -1.843 0.545", "H -1.646 -1.657 1.351"], "saddle 1": ["Si 0.044 0.871 -1.318", "Si 0.150 -0.562 -3.552", "F 0.106 2.081 -0.007", "Cl -1.097 -2.499 -0.898", "O -1.654 -0.912 2.025", "O -0.206 1.166 2.373", "O 2.086 0.421 3.244", "H -1.422 0.714 -1.207", "H 0.941 -0.057 -0.595", "H 0.608 1.822 -2.309", "H -0.606 0.315 -4.512", "H -0.180 -1.949 -4.038", "H 1.587 -0.399 -3.962", "H -2.601 -0.698 2.023", "H -0.596 -1.541 -1.754", "H -1.485 -1.316 1.152", "H -0.068 1.578 1.467", "H 0.709 0.853 2.722", "H -0.800 0.334 2.237", "H 2.046 0.114 4.165", "H 2.436 -0.334 2.743"], "the products' complex": ["Si 1.549 1.112 1.770", "Si -0.364 1.906 -1.817", "F 1.825 2.729 1.553", "Cl 0.997 -1.854 2.108", "O -1.880 -1.029 1.292", "O 0.948 -1.940 -0.987", "O -1.488 -1.388 -1.159", "H 0.135 1.057 2.176", "H 1.841 0.538 0.447", "H 2.505 0.735 2.827", "H 0.231 3.263 -1.909", "H -0.816 1.664 -0.427", "H 0.655 0.897 -2.195", "H -0.989 -1.275 1.657", "H -1.522 1.813 -2.739", "H -1.994 -2.159 -1.472", "H -1.985 -0.086 1.497", "H 1.071 -1.932 -0.001", "H 1.471 -1.189 -1.315", "H -0.460 -1.640 -1.160", "H -1.728 -1.222 -0.146"]}, "run_times": ["search by a learned potential (OrbMol-v2) plus a model of solvation, 2 runs (13 to 21 atoms): 255 to 1,286 s each on 16 vCPUs (AMD EPYC, Intel Xeon).", "convergence of saddles, with the descents to their ends, by B3LYP-D4 in C-PCM water, in PySCF (21 atoms): 655 s on 8 vCPUs (Intel Xeon).", "relaxation of the lowest candidates by B3LYP-D4 in C-PCM water, in PySCF, 2 runs (21 atoms): 327 to 368 s each on 8 vCPUs (AMD EPYC).", "vibrations by B3LYP-D4 in C-PCM water, in PySCF, 3 runs (21 atoms): 275 to 354 s each on 16 vCPUs (AMD EPYC, Intel Xeon).", "search by a learned potential (OrbMol-v2) plus a model of solvation, 4 runs (2 to 8 atoms): 11 to 21 s each on 4 vCPUs (AMD EPYC).", "relaxation of the lowest candidates by B3LYP-D4 in C-PCM water, in PySCF, 5 runs (2 to 13 atoms): 12 to 258 s each on 4 vCPUs (AMD EPYC).", "vibrations by B3LYP-D4 in C-PCM water, in PySCF, 5 runs (2 to 13 atoms): 7 to 166 s each on 4 vCPUs (AMD EPYC).", "def2-TZVPD single points in PySCF, in four functionals in SMD water, and in ωB97M-V also in C-PCM and a vacuum, 8 runs (2 to 21 atoms): 11 to 367 s each on 4 vCPUs (AMD EPYC, Intel Xeon)."]}